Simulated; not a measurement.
{"formula": "TiNb2V", "space_group": "P4/mmm", "property": "optical response and colour of a metal", "method": {"name": "r²SCAN", "program": "dft", "known_error": "In our tests on 21 metals, its reflectance near 633 nm missed the measured one by 4 percentage points in the median, but by 19 to 28 in copper, TiN and AuAl₂, and in an earlier test by 38 in VN."}, "notes": ["The spectrum is that of independent particles, without local fields or spin–orbit coupling. The free electrons' damping isn't calculated, but taken as 0.1 eV. The transitions between bands are smeared by 0.1 eV, and their lifetimes, which would smooth peaks and dips, are left out.", "A reflectance is a flat surface's at normal incidence, and the colour is that of its mirror reflection in daylight. They and ε are means over polarisations. The film is free-standing and has that mean ε, and the sunlight is AM1.5G. The sphere is far smaller than the wavelength, and a value for a range is a mean over photon energy. The dip is the lowest clear local minimum from 390 to 750 nm, and its place is only rough.", "These are the figures of the magnetic order that is given, and can change much with that order. The plasma energy and colour can be far off if the moments are false.", "The lowest plasmon is taken as the first energy at which ε₁ rises through zero with an ε₂ under 2, or under 5 if that zero is sharp. The strongest peak of energy loss can lie far higher. Over 8 eV ε₁ often grazes zero, so the plasmon can be many eV wide, and another zero could have counted. Its energy hasn't been tested against measurement.", "The remaining notes are on the crystal's structure and ground state.", "r²SCAN can give a metal moments that are too large, or that the real one lacks, and can choose the wrong order."], "values": {"unscreened_plasma_energy_of_free_electrons_eV": 5.42, "least_unscreened_plasma_energy_over_polarisations_eV": 5.34, "polarisation_of_plasmon_and_onset": "none, as they are those of the mean ε", "lowest_plasmon_eV": 10.28, "interband_onset_eV": null, "reflectance_percent": {"450 nm": 57, "550 nm": 52, "633 nm": 52, "650 nm": 53}, "permittivity_at_633_nm": {"ε1": 0.79, "ε2": 18}, "dip_in_reflectance": {"wavelength_nm": 600, "reflectance_percent": 51}, "interband_ε2": {"0.5 eV": 106, "0.75 eV": 66, "1 eV": 44, "1.25 eV": 26, "1.5 eV": 20, "2 eV": 18, "3 eV": 18, "5 eV": 13}, "colour_CIELAB": {"L*": 78, "a*": 0, "b*": -4, "C*": 4}, "sunlight_absorbed_by_an_opaque_piece_percent": 36, "daylight_through_a_10_nm_film_percent": 21, "width_of_hyperbolic_range_eV": 0.0, "absorption_of_a_small_sphere_in_water_um2_per_um3": {"400 to 700 nm": 12, "700 to 1350 nm": 5.0}, "mean_interband_ε2_from_800_to_2500_nm": 48}, "structure": {"cell": {"a": 3.219, "c": 6.524}, "sites": [["Ti", "1a", 0, 0, 0], ["Nb", "2h", 0.5, 0.5, 0.2632], ["V", "1b", 0, 0, 0.5]], "relaxed_in": "r²SCAN", "starting_structure": "a calculated one from the Alexandria database"}, "ground_state": {"method": "r²SCAN", "program": "dft", "energy_above_hull_meV_per_atom": 73, "magnetic_order": "antiferromagnetic"}, "notes_on_the_results": {"notes": ["The free electrons' plasma energy is 5.42 eV (5.5 across c and 5.3 along c). The mean ε₁ first rises through zero at 1.92 eV, but with an ε₂ of 18 that is too damped to count as a plasmon. The lowest zero that is sharp, or has little loss, is the plasmon at 10.28 eV.", "Up to 8 eV, the mean ε₂ of the transitions between bands has local peaks of 24 at 2.6 eV and 20 at 4.3 eV. It is already over 1 at 0.3 eV, the lowest energy that is looked at, so no onset is given. A clear window, in which it stays under 1 just above the plasmon, is looked for only where the plasmon lies under 5 eV.", "At 633 nm, by axis, ε is −0.81 + 18i across c and 4.0 + 19i along c. Depending on the polarisation, it reflects 53% across c and 50% along c, a contrast of 2 points by the unrounded values.", "The absorption of a small sphere of it in water has no strong, clear peak between 0.5 and 5 eV, but rises to 32 μm² per μm³ by 5 eV. The sphere's plasmon needs ε₁ near −3.5 and a small ε₂.", "From 1.75 eV to 2.00 eV, ε₁ is negative for one polarisation and positive for another, and that is the widest of several such stretches. But to count as hyperbolic it has to be larger in size than ε₂ in both, and no such range is 0.05 eV wide. Within that stretch it comes nearest at 1.87 eV, where ε is −2.6 + 18i across c and 2.5 + 19i along c."]}, "run_times": {"this_property": ["r²SCAN single point with independent-particle optics (8 atoms, 640 k-points, 320-point k-mesh for the optics, 136 bands, k·p interpolation between the k-points, spin-polarised): 74 s on 4 vCPUs (AMD EPYC)."]}}